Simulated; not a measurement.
{"formula": "HoPtSb", "space_group": "F-43m", "property": "Seebeck coefficient against doping and temperature", "of": {"carriers": "electrons"}, "method": {"name": "Boltzmann equation at a constant relaxation time, on HSE06's bands without spin–orbit coupling, as our own script fitted them to its levels and r²SCAN's", "program": "Our DFT code and BoltzTraP2 26.3.1", "known_error": "In our tests on 16 doped crystals with gaps under 1 eV in r²SCAN, it missed 66 measured coefficients by 20 μV/K in the median, and nine in ten by under 70. Those tests were with spin–orbit coupling."}, "notes": ["BoltzTraP2 interpolated the bands from 150 k-points that symmetry leaves distinct, and misses further points near the edges by about 3 meV.", "In an intermetallic compound of a transition metal, HSE06 can make the gap far too wide.", "Each mass is that of one parabolic band with as many electrons and the same conductivity or Seebeck coefficient. Those are of the electrons alone, and count the undoped crystal's own among them.", "While one sign of carrier conducts, the coefficient depends on how the relaxation time changes with energy, and not on its length. The second set of values has scattering in proportion to the density of states, which in doped crystals missed measurements by more, nearly always falling short, and sometimes had the wrong sign.", "Doping only moves the Fermi level in the static crystal's bands, which is crude at 10²¹ per cm³. Phonon drag and polarons are left out, and whether the crystal can be so doped or so heated isn't calculated.", "The remaining notes are on the crystal's structure and ground state.", "Ho is calculated as trivalent, with its 4f electrons held in the core, so their moment and levels are left out. Its PAW file is pslibrary's, regenerated with an added f projector that was set by agreement with VASP.", "The ground state's band edges weren't searched for again with spin–orbit coupling, so its gap with that may be too wide. The ground state's two gaps alone don't show whether spin–orbit coupling has inverted the bands.", "With spin–orbit coupling a gap in r²SCAN is usually too narrow, unless the bands are inverted, so it needn't be nearer the real one than the gap without.", "The ground state's values with spin–orbit coupling are our DFT code's without it, plus the changes that VASP finds in r²SCAN, since our DFT code can't add it with our PAW files that hold 4f electrons in the core."], "caution": "Some of these results are doubtful; see the notes after them.", "structure": {"cell": {"a": 6.548}, "sites": [["Ho", "4a", 0, 0, 0], ["Pt", "4c", 0.25, 0.25, 0.25], ["Sb", "4b", 0.5, 0.5, 0.5]], "relaxed_in": "r²SCAN", "starting_structure": "a calculated one from the Materials Project"}, "values": {"net_doping_per_cm3": [1e+18, 1e+19, 1e+20, 1e+21], "seebeck_coefficient_microvolt_per_K": {"300 K": [-297, -216, -177, -61], "600 K": [-611, -425, -266, -113], "900 K": [-204, -500, -325, -152]}, "seebeck_coefficient_with_scattering_by_density_of_states_microvolt_per_K": {"300 K": [-166, -31, 76, -41], "600 K": [-366, -177, -20, -48], "900 K": [-236, -271, -98, -53]}, "conductivity_over_relaxation_time_1e18_per_ohm_m_s": {"300 K": [0.16, 0.99, 5.7, 49], "600 K": [0.063, 0.61, 5.4, 49], "900 K": [0.11, 0.54, 5.1, 49]}, "undoped_seebeck_coefficient_microvolt_per_K": {"600 K": 222, "900 K": 168}, "undoped_seebeck_coefficient_with_scattering_by_density_of_states_microvolt_per_K": {"600 K": -315, "900 K": 4}, "undoped_conductivity_over_relaxation_time_1e18_per_ohm_m_s": {"600 K": 0.0043, "900 K": 0.11}, "undoped_carriers_of_each_sign_per_cm3": {"600 K": 2.4e+16, "900 K": 7.1e+17}, "fermi_level_above_the_conduction_band_bottom_eV": {"300 K": [0.0, 0.07, 0.14, 0.29], "600 K": [-0.16, -0.04, 0.09, 0.28], "900 K": [-0.32, -0.16, 0.02, 0.26]}, "conductivity_mass_in_electron_masses": {"300 K": [0.18, 0.28, 0.5, 0.58], "600 K": [0.45, 0.46, 0.53, 0.58], "900 K": [0.53, 0.53, 0.55, 0.58]}, "seebeck_mass_in_electron_masses": {"300 K": [0.21, 0.51, 1.7, 2.1], "600 K": [1.3, 1.4, 1.8, 2.1], "900 K": [1.8, 1.8, 1.9, 2.1]}, "highest_power_factor_over_relaxation_time_1e10_W_per_m_K2_s": {"300 K": 23, "600 K": 63, "900 K": 110}, "doping_at_that_power_factor_per_cm3": {"300 K": 3e+20, "600 K": 8e+20, "900 K": 1e+21}, "seebeck_coefficient_at_that_power_factor_microvolt_per_K": {"300 K": -119, "600 K": -129, "900 K": -152}, "gap_of_these_bands_eV": 0.74}, "ground_state": {"method": "r²SCAN", "program": "our DFT code", "energy_above_hull_meV_per_atom": 0, "magnetic_order_without_4f_moments": "none"}, "notes_on_the_results": {"notes": ["The bands are r²SCAN's, corrected by a fit to HSE06's own levels at 58 k-points. Near the edges the fit misses a point that is left out of it by about 2 meV, on average.", "The bands have a gap of 0.74 eV, against a gap of 0.39 eV in r²SCAN. The 4f electrons of Ho are held in the core. That leaves out their moments, which would scatter the carriers, and their levels, which may lie in the gap and trap them.", "Within 0.3 eV of their bottom, the conduction bands have minima at Γ (one valley) and at X (3 valleys, 0.14 eV higher). Valleys with a barrier of under 15 meV between them count as one.", "These bands leave out spin–orbit coupling, which our DFT code can't give with the PAW files that we made to hold 4f in the core. It would change the coefficient wherever it splits or moves a band's edge. In VASP's r²SCAN, the bands have a gap of 0.16 eV with it, and a gap of 0.37 eV without.", "The undoped crystal's own electrons and holes change the coefficient by 10 μV/K or more up to 10¹⁹ per cm³ at 900 K, and the second set's often at heavier doping and lower temperature too. Those values hang on the gap, and on giving electrons and holes the same relaxation time.", "The undoped values hang on the gap, and the coefficient above all on the assumption that electrons and holes have the same relaxation time. At 600 K the two sets disagree even in its sign, so the bands alone don't settle it. At 600 K they hold only for a perfect crystal, since a real one's defects can outnumber so few carriers. At 300 K the gap is too wide for the sums to give them.", "The highest power factor is sought among the dopings of 10¹⁷ to 10²¹ per cm³ that give the coefficient the carriers' own sign, and leave the Fermi level within 0.5 eV of the gap. At 900 K it is still rising at one of those limits.", "The remaining notes are on the crystal's structure and ground state.", "Without spin–orbit coupling, a narrow gap in r²SCAN of a compound of Sb, Te, Hg or Tl can be too wide as well as too narrow."]}, "run_times": {"this_property": ["Our DFT code, r²SCAN single point with band energies, 7 runs (3 atoms, 7×7×7 k-mesh): from 5 s (bands at 29 k-points) to 6 s (bands at 19 k-points) on 4 vCPUs (AMD EPYC), summing to 38 s.", "Gaussian-process model of a hybrid's correction to the bands, 3 runs: 1 to 2 s each on 4 vCPUs (AMD EPYC), summing to 4 s.", "Our DFT code, HSE06 single point with band energies, 2 runs (3 atoms, 5×5×5 k-mesh, light settings): 77 s (bands at 20 k-points) and 91 s (bands at 28 k-points) on 16 vCPUs (AMD EPYC).", "BoltzTraP2, band interpolation and Boltzmann transport (3 atoms, 5 bands, 150 irreducible k-points): 13 s on 4 vCPUs (AMD EPYC).", "BoltzTraP2, band interpolation and search for valleys (3 atoms, 5 bands, 150 irreducible k-points): 14 s on 4 vCPUs (AMD EPYC).", "Together these used 49 vCPU-minutes."]}}